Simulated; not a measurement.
{"series": "O2* → 2 O* on Ru(10-15)", "what_changes": "the layer that covers the face", "about": "These values are gathered from the members' own records, and the series may have further members that aren't given here. A pair of members is compared in the methods that have both. The methods disagree on it if two put it in opposite orders, each by more than any stated margin, and it's otherwise too close to tell if one is within that margin. Signs are counted likewise. A percentage is null where the mean size is within the margin. Agreement between methods doesn't show that they're right.", "quantities": [{"quantity": "the top above the free molecule, in eV", "methods_and_checks": ["Plane-wave PAW DFT. rev-vdW-DF2 made the structures and vibrations, from starts that learned potentials proposed, and r²SCAN+rVV10, optB88-vdW and RPBE are single points on those structures. optB88-vdW is close kin to rev-vdW-DF2, so their agreement shows little. RPBE has no dispersion, so it binds large fragments too weakly, to the slab and to each other. A star marks what is adsorbed. Energies are electronic, with no zero-point energy unless they say so. PET-MAD ran with D3 dispersion. A covered cell keeps its whole layer, and no barrier to getting through that is counted. Against 15 barriers of small molecules on Ru, Rh, Ir and NiAl, derived from measurements (three are those of functionals that match molecular beams, one of them RPBE), the mean absolute error was 0.41 eV (46% of the mean size) in rev-vdW-DF2, 0.50 (55%) in r²SCAN+rVV10, 0.35 (39%) in optB88-vdW and 0.16 (18%) in RPBE. On average rev-vdW-DF2 put the 7 from the gas 0.56 eV (77%) too low, the 5 splittings on the surface 0.29 eV (31%) too low and the 3 recombinations 0.28 eV (22%) too high. In rev-vdW-DF2, 29 differences between them of over 0.2 eV (0.87 on average) were 58% off, and 86% had the right sign. So rev-vdW-DF2 missed our pass mark (0.2 eV and 25%, with differences under 50% off and 85% right in sign). RPBE met it. Trends between faces are barely tested. No measured case had a halogen, a precursor or a large ligand, or was on Mo or a silicide. That check is of clean faces. Among spectators only two values were checked, water's binding among O on Ru and CO's barrier to burning among O on Rh (with 0.44 of a layer, against the measured 0.5), and the mean absolute error was 0.18 eV (20% of the mean size) in rev-vdW-DF2, 0.33 (37%) in r²SCAN+rVV10, 0.18 (21%) in optB88-vdW and 0.27 (30%) in RPBE. These are too few for a pass."], "members": [{"member": "none", "rev-vdW-DF2": -2.82, "r²SCAN+rVV10": -2.77, "optB88-vdW": -2.86, "RPBE": -2.23}, {"member": "cymene*, 1 in the cell, or 0.6 a nm² (cymene is p-cymene, C10H14)", "note": "Its own record lists doubts.", "rev-vdW-DF2": -2.79, "r²SCAN+rVV10": -2.71, "optB88-vdW": -2.94, "RPBE": -2.07}, {"member": "chd*, 2 in the cell, or 1.2 a nm² (chd is 1,3-cyclohexadiene, C6H8)", "note": "On the lowest proposed path DFT found no saddle, and its start relaxed straight to the products. Its own record lists doubts.", "r²SCAN+rVV10": -3.02, "optB88-vdW": -3.12, "RPBE": -2.39}, {"member": "dmbd*, 2 in the cell, or 1.2 a nm² (dmbd is 2,3-dimethylbutadiene, C6H10)", "note": "Its own record lists doubts.", "rev-vdW-DF2": -2.89, "r²SCAN+rVV10": -2.82, "RPBE": -2.25}, {"member": "dmpd*, 2 in the cell, or 1.2 a nm² (dmpd is 2,4-dimethylpentadienyl, C7H11)", "note": "Its own record lists doubts.", "rev-vdW-DF2": -2.87, "r²SCAN+rVV10": -2.76, "optB88-vdW": -3.01, "RPBE": -2.3}, {"member": "(Cp)*, 3 in the cell, or 1.8 a nm² (Cp is cyclopentadienyl, C5H5)", "note": "On the lowest proposed path DFT found no saddle, and its start relaxed straight to the products. Its own record lists doubts.", "r²SCAN+rVV10": -3.0, "optB88-vdW": -3.13, "RPBE": -2.51}, {"member": "(EtCp)*, 3 in the cell, or 1.8 a nm² (EtCp is ethylcyclopentadienyl, C7H9)", "note": "On the lowest proposed path DFT found no saddle, and its start relaxed straight to the products. Its own record lists doubts.", "r²SCAN+rVV10": -3.12, "optB88-vdW": -3.19, "RPBE": -2.4}, {"member": "PhEt*, 3 in the cell, or 1.8 a nm² (PhEt is ethylbenzene, C8H10)", "note": "On the lowest proposed path DFT found no saddle, and its start relaxed straight to the products. Its own record lists doubts.", "r²SCAN+rVV10": -3.21, "optB88-vdW": -3.32, "RPBE": -2.55}, {"member": "acac*, 3 in the cell, or 1.8 a nm² (acac is acetylacetonate, C5H7O2)", "note": "On the lowest proposed path DFT found no saddle, and its start relaxed straight to the products. Its own record lists doubts.", "r²SCAN+rVV10": -2.87, "optB88-vdW": -3.02, "RPBE": -2.31}, {"member": "tmm*, 3 in the cell, or 2.2 a nm² (tmm is trimethylenemethane, C4H6)", "note": "In DFT a rough band between a minimum of the reactants and one of the products showed no saddle above both, so the top is the highest minimum on it. Its own record lists doubts.", "rev-vdW-DF2": -3.0, "RPBE": -2.35}, {"member": "Me-amd*, 4 in the cell, or 2.4 a nm² (Me-amd is N,N'-dimethylacetamidinate, C4H9N2)", "note": "Its own record lists doubts.", "rev-vdW-DF2": -2.45, "r²SCAN+rVV10": -2.48, "optB88-vdW": -2.37, "RPBE": -0.77}, {"member": "C2H5*, 8 in the cell, or 5.9 a nm²", "note": "Its own record lists doubts. ", "rev-vdW-DF2": -2.02, "r²SCAN+rVV10": -1.98, "optB88-vdW": -2.02, "RPBE": -0.72}, {"member": "O*, 12 in the cell, or 8.9 a nm²", "note": "Its own record lists doubts. ", "rev-vdW-DF2": -1.32, "r²SCAN+rVV10": -1.29, "optB88-vdW": -1.36, "RPBE": -0.28}]}]}